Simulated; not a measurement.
{"material": "Cu(001) on Sn-ended Zr₂SnC(0001) (211 MAX structure)", "family": "metal films on conducting carbides and nitrides", "design": {"metal": "Cu(001)", "substrate": "Zr2SnC(0001):Sn"}, "interface": "Cu(001) on Sn-ended Zr₂SnC(0001) (211 MAX structure)", "metal_structure": "fcc", "model": "A clean film on a clean face, at 0 K. It is strained to a common cell with at least six of its atoms to a layer, and never to a smaller one or a multiple of that, even where the two lattices match, so it usually meets the face at many different sites. The work of adhesion is the work to part them, or twice the metal's surface energy if that is less. The contact angle follows from it by the Young–Dupré equation.", "method": "r²SCAN+rVV10 with PAW at 450 eV, in the DFT code. The learned potential PET-MAD searched for the face's reconstruction and the film's placing, and DFT relaxed the lowest that it found, with the ceramic's lower half held and the film's outer layers rigid. There is no dipole correction. Each material's crystal and surface energy, and an insulator's band edges, were calculated once beforehand, and aren't among this design's timed runs.", "check_against_measurements": {"summary": "The work of adhesion was compared with published wetting, mostly read at second hand (Samsonov 1980, Xiao 1996, Nicholas 1998, Frage 2002, and others). Nearly all is of liquid drops, whose works were divided by 0.78, the median ratio of the liquids' measured tensions to the calculated surface energies. Only six pairs on these crystals were scored, too few for a verdict. Changes between Ag, Cu, Co and Ni on TiN were 0.89 J/m² off, against 1.68 for predicting none. The one change of substrate was 2.7 J/m² off, against a single doubtful angle for Co on ZrN, so the least change is supported only for a change of metal. On TiN and TiC, Ag, Cu, Co and Sn came out 0.5 to 1.2 J/m² too high. Pairs that reacted in the laboratory or were disputed were left out, though some are allowed here, such as Co on TiC. The angle was not scored, and the height is unchecked. Those six are all on the rock salt structure. Two that were found later, Cu on Mo₂C and Ag on Ti₂SnC, were missed by 0.1 and 0.2 J/m². The second was calculated to wet fully, so its value is just twice silver's surface energy. The other structures are unchecked, as are films of Sb, Bi and compounds.", "properties": {"work of adhesion": {"bar": "missed, with an error in a change of 1.30 J/m² where at most 0.45 was allowed, on 4 independent changes where 8 were needed", "least_change_taken_as_resolved": "1.5 J/m²"}}}, "warnings": ["This face's ending names its highest atoms, or an ionic crystal's highest cation, which needn't make up its whole outer plane."], "work_of_adhesion_J_per_m2": 2.64, "work_to_part_J_per_m2": 2.64, "work_to_part_before_sides_relax_J_per_m2": 2.76, "work_to_part_by_PET_MAD_J_per_m2": 2.19, "contact_angle_degrees": 72, "metal_surface_energy_J_per_m2": 2.02, "ceramic_surface_energy_mean_of_both_faces_J_per_m2": 2.14, "first_layer_above_highest_ceramic_atom_angstrom": 2.2, "first_layer_to_nearest_ceramic_atom": {"Cu–Sn": {"least_angstrom": 2.48, "mean_angstrom": 2.62}, "Cu–Zr": {"least_angstrom": 4.57, "mean_angstrom": 4.86}, "Cu–C": {"least_angstrom": 5.86, "mean_angstrom": 6.07}}, "in_the_top_angstrom_of_a_cell_of_the_bare_face": "1 Sn", "area_angstrom2": 98.1, "film_principal_strains": [0.0354, -0.0037], "angle_as_laid_between_film_shortest_in_plane_bond_and_face_shortest_repeat_degrees": 4.3, "k_mesh": [4, 2, 1], "crystals": ["Zr₂SnC is indexed in P63/mmc, with a = 3.366 Å, c = 14.620 Å, as DFT relaxed it. It started from the Materials Project's entry mp-4613, which PET-MAD relaxed first."], "structure_relaxed_by_PET_MAD": {"cell_angstrom": [[5.048, -2.915, 0.0], [8.414, 14.573, 0.0], [0.0, 0.0, 30.862]], "elements": ["Sn", "Sn", "Sn", "Sn", "Sn", "Sn", "Sn", "Sn", "Sn", "Sn", "Zr", "Zr", "Zr", "Zr", "Zr", "Zr", "Zr", "Zr", "Zr", "Zr", "C", "C", "C", "C", "C", "C", "C", "C", "C", "C", "Zr", "Zr", "Zr", "Zr", "Zr", "Zr", "Zr", "Zr", "Zr", "Zr", "Sn", "Sn", "Sn", "Sn", "Sn", "Sn", "Sn", "Sn", "Sn", "Sn", "Zr", "Zr", "Zr", "Zr", "Zr", "Zr", "Zr", "Zr", "Zr", "Zr", "C", "C", "C", "C", "C", "C", "C", "C", "C", "C", "Zr", "Zr", "Zr", "Zr", "Zr", "Zr", "Zr", "Zr", "Zr", "Zr", "Cu", "Cu", "Cu", "Cu", "Cu", "Cu", "Cu", "Cu", "Cu", "Cu", "Cu", "Cu", "Cu", "Cu", "Cu", "Cu", "Cu", "Cu", "Cu", "Cu", "Cu", "Cu", "Cu", "Cu", "Cu", "Cu", "Cu", "Cu", "Cu", "Cu", "Cu", "Cu", "Cu", "Cu", "Cu", "Cu", "Cu", "Cu", "Cu", "Cu", "Cu", "Cu", "Cu", "Cu", "Cu", "Cu", "Cu", "Cu", "Cu", "Cu", "Cu", "Cu", "Cu", "Cu", "Cu", "Cu", "Cu", "Cu", "Cu", "Cu"], "positions_angstrom": [[8.353, 6.862, 17.772], [6.645, 9.78, 17.742], [6.764, 3.825, 17.734], [5.081, 6.767, 17.755], [5.067, 0.87, 17.807], [3.367, 3.817, 17.766], [11.745, 12.671, 17.738], [1.704, 0.959, 17.732], [10.105, 9.786, 17.796], [8.38, 12.699, 17.846], [10.075, 7.79, 15.317], [8.406, 10.704, 15.32], [8.416, 4.852, 15.318], [6.722, 7.779, 15.318], [6.727, 1.92, 15.311], [5.045, 4.84, 15.316], [5.044, -0.975, 15.298], [3.374, 1.926, 15.311], [11.773, 10.7, 15.324], [1.664, -0.966, 15.311], [6.719, 11.666, 14.085], [10.089, 11.661, 14.079], [5.039, 8.753, 14.08], [8.399, 8.76, 14.08], [3.362, 5.822, 14.079], [6.727, 5.826, 14.082], [1.687, 2.9, 14.069], [5.051, 2.903, 14.069], [-0.011, 0.001, 14.065], [3.357, -0.008, 14.068], [8.404, 6.808, 12.827], [6.718, 9.725, 12.825], [6.73, 3.885, 12.822], [5.044, 6.803, 12.827], [5.048, 0.966, 12.816], [3.366, 3.883, 12.82], [3.354, -1.944, 12.815], [1.679, 0.968, 12.812], [10.086, 9.722, 12.825], [8.403, 12.632, 12.823], [10.097, 7.772, 10.399], [8.414, 10.687, 10.399], [8.414, 4.858, 10.399], [6.731, 7.772, 10.399], [6.731, 1.943, 10.399], [5.048, 4.858, 10.399], [5.048, -0.972, 10.399], [3.366, 1.943, 10.399], [11.779, 10.687, 10.399], [1.683, -0.972, 10.399], [8.412, 6.805, 7.977], [6.73, 9.72, 7.977], [6.73, 3.89, 7.977], [5.047, 6.805, 7.977], [5.047, 0.976, 7.977], [3.364, 3.89, 7.977], [3.364, -1.939, 7.977], [1.681, 0.976, 7.977], [10.095, 9.72, 7.977], [8.412, 12.634, 7.977], [11.778, 8.748, 6.723], [10.095, 11.663, 6.723], [10.095, 5.834, 6.723], [8.412, 8.748, 6.723], [8.412, 2.919, 6.723], [6.73, 5.834, 6.723], [6.73, 0.004, 6.723], [5.047, 2.919, 6.723], [5.047, -2.91, 6.723], [3.364, 0.004, 6.723], [10.095, 7.777, 5.5], [8.412, 10.691, 5.5], [8.412, 4.862, 5.5], [6.729, 7.777, 5.5], [6.729, 1.947, 5.5], [5.047, 4.862, 5.5], [5.047, -0.967, 5.5], [3.364, 1.947, 5.5], [11.778, 10.691, 5.5], [1.681, -0.967, 5.5], [9.125, 1.435, 20.125], [6.558, 1.656, 19.898], [8.949, -1.069, 19.951], [9.184, 3.947, 20.109], [11.678, 1.228, 20.188], [11.869, 6.271, 20.16], [9.303, 6.457, 20.102], [11.766, 3.751, 19.97], [11.942, 8.75, 19.901], [14.426, 6.051, 20.099], [14.72, 11.125, 19.929], [12.113, 11.301, 19.948], [14.562, 8.558, 19.961], [14.795, 13.667, 20.04], [17.295, 10.944, 19.998], [10.304, 0.023, 21.82], [7.72, 0.242, 21.795], [5.16, 0.456, 21.762], [10.444, 2.594, 21.839], [7.842, 2.754, 21.836], [13.101, 4.903, 21.83], [10.536, 5.1, 21.838], [7.963, 5.313, 21.845], [13.239, 7.462, 21.823], [10.652, 7.652, 21.832], [15.918, 9.764, 21.759], [13.344, 9.961, 21.738], [10.787, 10.167, 21.779], [16.041, 12.289, 21.774], [13.451, 12.476, 21.789], [9.08, 1.415, 23.581], [6.499, 1.609, 23.581], [8.968, -1.111, 23.581], [9.192, 3.941, 23.581], [11.66, 1.22, 23.581], [11.884, 6.272, 23.581], [9.304, 6.467, 23.581], [11.772, 3.746, 23.581], [11.996, 8.798, 23.581], [14.464, 6.078, 23.581], [14.689, 11.13, 23.581], [12.109, 11.324, 23.581], [14.577, 8.604, 23.581], [14.801, 13.656, 23.581], [17.269, 10.936, 23.581], [10.314, 0.054, 25.362], [7.734, 0.249, 25.362], [5.153, 0.443, 25.362], [10.426, 2.58, 25.362], [7.846, 2.775, 25.362], [13.118, 4.912, 25.362], [10.538, 5.106, 25.362], [7.958, 5.301, 25.362], [13.23, 7.438, 25.362], [10.65, 7.633, 25.362], [15.923, 9.77, 25.362], [13.343, 9.964, 25.362], [10.762, 10.159, 25.362], [16.035, 12.296, 25.362], [13.455, 12.49, 25.362]]}, "structure_relaxed_by_DFT": {"cell_angstrom": [[5.048, -2.915, 0.0], [8.414, 14.573, 0.0], [0.0, 0.0, 30.862]], "elements": ["Sn", "Sn", "Sn", "Sn", "Sn", "Sn", "Sn", "Sn", "Sn", "Sn", "Zr", "Zr", "Zr", "Zr", "Zr", "Zr", "Zr", "Zr", "Zr", "Zr", "C", "C", "C", "C", "C", "C", "C", "C", "C", "C", "Zr", "Zr", "Zr", "Zr", "Zr", "Zr", "Zr", "Zr", "Zr", "Zr", "Sn", "Sn", "Sn", "Sn", "Sn", "Sn", "Sn", "Sn", "Sn", "Sn", "Zr", "Zr", "Zr", "Zr", "Zr", "Zr", "Zr", "Zr", "Zr", "Zr", "C", "C", "C", "C", "C", "C", "C", "C", "C", "C", "Zr", "Zr", "Zr", "Zr", "Zr", "Zr", "Zr", "Zr", "Zr", "Zr", "Cu", "Cu", "Cu", "Cu", "Cu", "Cu", "Cu", "Cu", "Cu", "Cu", "Cu", "Cu", "Cu", "Cu", "Cu", "Cu", "Cu", "Cu", "Cu", "Cu", "Cu", "Cu", "Cu", "Cu", "Cu", "Cu", "Cu", "Cu", "Cu", "Cu", "Cu", "Cu", "Cu", "Cu", "Cu", "Cu", "Cu", "Cu", "Cu", "Cu", "Cu", "Cu", "Cu", "Cu", "Cu", "Cu", "Cu", "Cu", "Cu", "Cu", "Cu", "Cu", "Cu", "Cu", "Cu", "Cu", "Cu", "Cu", "Cu", "Cu"], "positions_angstrom": [[8.349, 6.876, 17.761], [6.665, 9.831, 17.722], [6.779, 3.833, 17.72], [5.104, 6.769, 17.744], [5.097, 0.819, 17.791], [3.366, 3.802, 17.747], [11.731, 12.656, 17.72], [1.748, 0.937, 17.723], [10.114, 9.801, 17.764], [8.372, 12.691, 17.811], [10.075, 7.792, 15.31], [8.41, 10.708, 15.307], [8.424, 4.854, 15.315], [6.727, 7.784, 15.313], [6.735, 1.921, 15.311], [5.052, 4.84, 15.311], [5.054, -0.979, 15.296], [3.387, 1.925, 15.304], [11.782, 10.7, 15.309], [1.67, -0.967, 15.303], [6.723, 11.669, 14.073], [10.093, 11.664, 14.066], [5.042, 8.754, 14.074], [8.404, 8.761, 14.07], [3.37, 5.822, 14.077], [6.732, 5.829, 14.08], [1.693, 2.9, 14.066], [5.058, 2.903, 14.065], [-0.002, 0.001, 14.054], [3.369, -0.009, 14.062], [8.406, 6.806, 12.819], [6.721, 9.725, 12.819], [6.736, 3.884, 12.822], [5.048, 6.801, 12.821], [5.055, 0.966, 12.809], [3.37, 3.881, 12.817], [3.361, -1.942, 12.809], [1.687, 0.968, 12.809], [10.09, 9.724, 12.814], [8.406, 12.634, 12.808], [10.097, 7.772, 10.399], [8.414, 10.687, 10.399], [8.414, 4.858, 10.399], [6.731, 7.772, 10.399], [6.731, 1.943, 10.399], [5.048, 4.858, 10.399], [5.048, -0.972, 10.399], [3.366, 1.943, 10.399], [11.779, 10.687, 10.399], [1.683, -0.972, 10.399], [8.412, 6.805, 7.977], [6.73, 9.72, 7.977], [6.73, 3.89, 7.977], [5.047, 6.805, 7.977], [5.047, 0.976, 7.977], [3.364, 3.89, 7.977], [3.364, -1.939, 7.977], [1.681, 0.976, 7.977], [10.095, 9.72, 7.977], [8.412, 12.634, 7.977], [11.778, 8.748, 6.723], [10.095, 11.663, 6.723], [10.095, 5.834, 6.723], [8.412, 8.748, 6.723], [8.412, 2.919, 6.723], [6.73, 5.834, 6.723], [6.73, 0.004, 6.723], [5.047, 2.919, 6.723], [5.047, -2.91, 6.723], [3.364, 0.004, 6.723], [10.095, 7.777, 5.5], [8.412, 10.691, 5.5], [8.412, 4.862, 5.5], [6.729, 7.777, 5.5], [6.729, 1.947, 5.5], [5.047, 4.862, 5.5], [5.047, -0.967, 5.5], [3.364, 1.947, 5.5], [11.778, 10.691, 5.5], [1.681, -0.967, 5.5], [9.114, 1.438, 20.11], [6.56, 1.662, 19.87], [8.95, -1.068, 19.918], [9.168, 3.947, 20.091], [11.663, 1.23, 20.177], [11.878, 6.268, 20.137], [9.309, 6.458, 20.089], [11.762, 3.746, 19.971], [11.964, 8.756, 19.928], [14.437, 6.051, 20.075], [14.696, 11.127, 19.916], [12.117, 11.3, 19.935], [14.574, 8.564, 19.945], [14.786, 13.677, 20.023], [17.278, 10.943, 19.99], [10.299, 0.022, 21.785], [7.717, 0.246, 21.762], [5.152, 0.462, 21.723], [10.433, 2.597, 21.809], [7.834, 2.757, 21.802], [13.11, 4.905, 21.789], [10.535, 5.1, 21.798], [7.956, 5.316, 21.815], [13.24, 7.459, 21.793], [10.661, 7.647, 21.802], [15.922, 9.763, 21.735], [13.346, 9.958, 21.708], [10.777, 10.163, 21.747], [16.032, 12.293, 21.74], [13.451, 12.477, 21.76], [9.079, 1.414, 23.516], [6.499, 1.609, 23.516], [8.967, -1.112, 23.516], [9.191, 3.94, 23.516], [11.659, 1.22, 23.516], [11.883, 6.272, 23.516], [9.303, 6.466, 23.516], [11.771, 3.746, 23.516], [11.996, 8.798, 23.516], [14.464, 6.078, 23.516], [14.688, 11.13, 23.516], [12.108, 11.324, 23.516], [14.576, 8.604, 23.516], [14.8, 13.656, 23.516], [17.268, 10.935, 23.516], [10.313, 0.054, 25.297], [7.733, 0.248, 25.297], [5.152, 0.443, 25.297], [10.425, 2.58, 25.297], [7.845, 2.774, 25.297], [13.118, 4.912, 25.297], [10.537, 5.106, 25.297], [7.957, 5.3, 25.297], [13.23, 7.438, 25.297], [10.65, 7.632, 25.297], [15.922, 9.77, 25.297], [13.342, 9.964, 25.297], [10.762, 10.158, 25.297], [16.034, 12.296, 25.297], [13.454, 12.49, 25.297]]}, "run_times": ["search of a film's placings with PET-MAD (140 atoms): 63 s on 16 vCPUs (AMD EPYC).", "r²SCAN+rVV10 relaxation of a slab, 5 runs (60 to 140 atoms): 47 to 360 s each on 16 vCPUs (AMD EPYC, Intel Xeon)."]}